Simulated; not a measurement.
{"formula": "Y3Rh2Pd", "space_group": "P4/mmm", "property": "orbital make-up of the electronic states", "method": {"name": "r²SCAN, with Löwdin's projections of the states", "program": "our DFT code", "known_error": "In our tests on 61 crystals, our DFT code and VASP agreed within 0.05 eV on a centre and 1 point on a share nine times in ten, but another choice of orbitals often changes a share by 10 to 60% of itself, and typically moves a centre by 0.1 eV, or by 0.3 for an early metal's d and 0.7 for a metal's p."}, "notes": ["Our DFT code projects the states on free atoms' orbitals, made orthogonal by Löwdin's method, and our own script averages over energy, so counts and shares are approximate.", "A shell's centre is the mean energy of the middle 80% of its filled states, over all its element's atoms, and its marks are the means around their 10% and 90% points. Its count includes its share of the bonds, so a formally empty shell has one too.", "Energies are from the Fermi level, and states are counted down to −12 eV, or −17 for Y 4d. A shell may have gaps between its marks, so its centre is a mean and needn't be a level. Weight in a distant band can pull a mark far out, and the centre too.", "Densities of states are of both spins, and are converged to about 5%, except beside narrow peaks and in dips. Those at the Fermi level are averaged over about 0.1 eV, so beside a steep edge they take in its tail.", "The rest of the states lies in shells that aren't named, such as most elements' outer s, or in no orbital, as between the atoms. Most metals' empty p shells aren't projected on, so their neighbours' counts and shares take in part of that weight.", "The d shell of Y is wide enough to take in part of the neighbours' states, so its weight in the filled states and at the Fermi level can be too high."], "values": {"filled_shells": {"Y 4d": {"electrons_per_atom": 2.0, "centre_eV": -2.57, "lower_mark_eV": -4.0, "upper_mark_eV": -0.6}, "Rh 4d": {"electrons_per_atom": 8.4, "centre_eV": -2.51, "lower_mark_eV": -3.5, "upper_mark_eV": -1.5}, "Pd 4d": {"electrons_per_atom": 9.3, "centre_eV": -3.54, "lower_mark_eV": -4.2, "upper_mark_eV": -2.4}}, "states_at_the_fermi_level_per_eV_per_atom": 0.55, "mean_states_per_eV_per_atom_in_ranges_from_the_fermi_level": {"−1.5 to 0 eV": 0.44, "−0.3 to 0 eV": 0.4, "0 to 0.3 eV": 0.61, "0 to 1.5 eV": 0.73}, "shares_at_the_fermi_level_percent": {"Y 4d": 42, "Rh 4d": 31, "Pd 4d": 5, "the rest": 22}, "states_at_the_fermi_level_per_eV_per_atom_of_its_element": {"Y 4d": 0.47, "Rh 4d": 0.5, "Pd 4d": 0.16}}, "structure": {"cell": {"a": 3.42, "c": 10.473}, "sites": [["Y", "1a", 0, 0, 0], ["Y", "2g", 0, 0, 0.3273], ["Rh", "2h", 0.5, 0.5, 0.1659], ["Pd", "1d", 0.5, 0.5, 0.5]], "relaxed_in": "r²SCAN", "starting_structure": "a calculated one from the Alexandria database"}, "ground_state": {"method": "r²SCAN", "program": "our DFT code", "energy_above_hull_meV_per_atom": 9, "magnetic_order": "none"}, "notes_on_the_results": {"notes": ["Within 1.5 eV of the Fermi level the density of states, per eV and atom and averaged over about 0.1 eV, is highest (1.12) at the upper end of that range. Within 1.5 eV of the Fermi level it is lowest (0.32) at −0.40 eV."]}, "run_times": {"this_property": ["Our DFT code, r²SCAN single point with density of states (6 atoms, 400 k-points, 2,527-point k-mesh for the density of states): 34 s on 4 vCPUs (AMD EPYC)."]}}